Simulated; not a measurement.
{"formula": "LaNbNi10", "space_group": "Pmmm", "property": "magnetocrystalline anisotropy and orbital moments", "method": {"name": "r²SCAN with spin–orbit coupling, in the projected form, by second variation, summed by tetrahedra, without the spins' canting", "program": "dft", "known_error": "On 20 ferromagnetic metals in our tests, given their measured structures and orders, it had the measured easy direction for 16 and the anisotropy constant within a factor of two for 10, but another order can reverse its sign. r²SCAN has no unique form for spins that can tilt. On 60 random magnets with small cells, in the DFT code but with smearing, older PAW data and coarser k-meshes, the spin–orbit part in its multicollinear form, which we trust less, differed from the projected form's by a median of 21%, and had the other sign for 6."}, "notes": ["The anisotropy is for 0 K, and includes the dipolar energy. We haven't tested the orbital moments against measurements.", "An element's sites are numbered as they come in the structure.", "The remaining notes are on the crystal's structure and ground state.", "r²SCAN can give a metal moments that are too large, or that the real one lacks, and can choose the wrong order."], "caution": "Some of these results are doubtful; see the notes after them.", "structure": {"cell": {"a": 3.934, "b": 4.759, "c": 8.328}, "sites": [["La", "1a", 0, 0, 0], ["Nb", "1g", 0, 0.5, 0.5], ["Ni", "1d", 0.5, 0, 0.5], ["Ni", "1f", 0.5, 0.5, 0], ["Ni", "2q", 0, 0, 0.3461], ["Ni", "2r", 0, 0.5, 0.1885], ["Ni", "4v", 0.5, 0.2586, 0.2662]], "relaxed_in": "r²SCAN", "starting_structure": "a calculated one from the Alexandria database"}, "values": {"anisotropy_constant_MJ_per_m3": 0.029, "anisotropy_energy_meV_per_magnetic_atom": 0.0028, "easy_axis": "c", "hard_axis": "a", "direction_is_clear_of_the_k_point_error": false, "spin_magnetisation_T": 0.23, "orbital_moments_μB": {"spins along c": {"La": -0.005, "Nb": -0.003, "Ni1": 0.038, "Ni2": 0.03, "Ni3": 0.015, "Ni4": 0.022, "Ni5": 0.028}, "spins along b": {"La": -0.005, "Nb": -0.002, "Ni1": 0.027, "Ni2": 0.028, "Ni3": 0.02, "Ni4": 0.017, "Ni5": 0.031}}}, "ground_state": {"method": "r²SCAN", "program": "dft", "energy_above_hull_meV_per_atom": 94, "magnetic_order": "ferromagnetic"}, "notes_on_the_results": {"notes": ["Spin–orbit coupling is added to the collinear state by second variation. In r²SCAN the spin moments within atomic spheres are La −0.06, Nb −0.12, Ni1 0.53, Ni2 0.37, Ni3 0.30, Ni4 0.30, Ni5 0.45 μB.", "The easiest direction comes out as c. Spins along b cost 0.0028 meV per magnetic atom more, and along a, the hardest, 0.0156. The barrier between the first two is K = 0.0288 MJ/m³, to within about 0.0169 from the k-points and how they are summed. K is too near its error, so which direction is easier isn't settled.", "In meV per magnetic atom, the energy along b less that along c is made of +0.0039 from spin–orbit coupling in second variation with smearing, −0.0009 from removing the smearing and −0.0001 from the dipolar fields between the atoms (without a sample's shape). Half the change in each element's spin–orbit energy is La −0.0008, Nb +0.0015, Ni +0.0035. That splits what two elements cause together equally between them, and would add up to the first part if second order were exact.", "Orbital moments are means over a site's atoms, projected on orthogonalised (Löwdin) atomic orbitals, in second variation, and positive where parallel to the atom's spin.", "The anisotropy field 2|K|/M would be 0.310 T and the hardness 0.82, but no field, magnetic hardness or energy product is given as a value, since K's sign isn't settled.", "The dipolar part is summed over the spin density of the run without spin–orbit coupling. It leaves out each atom's field on itself, taking an atom to be all the points that lie nearest to it.", "In its projected form, r²SCAN sees the spin density only along the direction that is being tested, so a tilt of the spins away from that direction has no exchange field. Symmetry lets the spins cant when they lie along some of these directions. The projected form leaves out the energy of that canting, which can exceed the whole anisotropy, and reverse its sign.", "The finest k-mesh has 2,048 points. The directions' energies are summed on it by tetrahedra, which have no smearing but converge more slowly with the k-mesh. The density, the spin and orbital moments and the elements' shares have a Gaussian smearing of 0.1 eV. The PAW data and the cutoff, of 528 eV, are the defaults of the DFT code."]}, "run_times": {"this_property": ["r²SCAN single point (12 atoms, 256 k-points, spin-polarised): 28 s on 8 vCPUs (Intel Xeon).", "NumPy and SciPy, dipolar sum over the spin density: 4 s on 8 vCPUs (Intel Xeon).", "r²SCAN single point with force-theorem magnetic anisotropy, continued from the converged state (12 atoms, 256 k-points, 2,048-point k-mesh for the non-self-consistent bands, spin-polarised): 4.7 min on 8 vCPUs (Intel Xeon).", "Together these used 41 vCPU-minutes."]}}